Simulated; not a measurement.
{"formula": "CaAs2O6", "space_group": "P-31m", "property": "Seebeck coefficient against doping and temperature", "of": {"carriers": "holes"}, "method": {"name": "Boltzmann equation at a constant relaxation time, on HSE06's bands with spin–orbit coupling, as our own script fitted them to its levels and r²SCAN's", "program": "The DFT code and BoltzTraP2 26.3.1"}, "notes": ["BoltzTraP2 interpolated the bands from 101 k-points that symmetry leaves distinct, and misses further points near the edges by about 3 meV.", "Each mass is that of one parabolic band with as many holes and the same conductivity or Seebeck coefficient.", "The values without an axis are for grains of all orientations side by side.", "While one sign of carrier conducts, the coefficient depends on how the relaxation time changes with energy, and not on its length. The second set of values has scattering in proportion to the density of states, which in doped crystals missed measurements by more, nearly always falling short, and sometimes had the wrong sign.", "Doping only moves the Fermi level in the static crystal's bands, which is crude at 10²¹ per cm³. Phonon drag and polarons are left out, and whether the crystal can be so doped or so heated isn't calculated.", "The remaining notes are on the crystal's structure and ground state.", "The gap in r²SCAN is typically 20 to 30% too narrow, by our tests."], "caution": "Some of these results are doubtful; see the notes after them.", "values": {"net_doping_per_cm3": [1e+18, 1e+19, 1e+20, 1e+21], "seebeck_coefficient_microvolt_per_K": {"300 K": [817, 618, 420, 225], "600 K": [886, 688, 490, 292], "900 K": [920, 721, 523, 325]}, "seebeck_coefficient_with_scattering_by_density_of_states_microvolt_per_K": {"300 K": [783, 584, 386, 192], "600 K": [860, 662, 463, 267], "900 K": [912, 714, 515, 319]}, "seebeck_coefficient_by_axis_microvolt_per_K": {"a": {"300 K": [833, 635, 437, 243], "600 K": [905, 707, 509, 311], "900 K": [936, 738, 539, 341]}, "c": {"300 K": [802, 604, 405, 208], "600 K": [863, 664, 466, 268], "900 K": [895, 697, 499, 300]}}, "conductivity_over_relaxation_time_1e18_per_ohm_m_s": {"300 K": [0.005, 0.05, 0.49, 4.7], "600 K": [0.0037, 0.037, 0.37, 3.6], "900 K": [0.003, 0.03, 0.3, 2.9]}, "conductivity_over_relaxation_time_by_axis_1e18_per_ohm_m_s": {"a": {"300 K": [0.0035, 0.035, 0.35, 3.4], "600 K": [0.003, 0.03, 0.3, 3.0], "900 K": [0.0027, 0.027, 0.27, 2.7]}, "c": {"300 K": [0.0079, 0.079, 0.78, 7.3], "600 K": [0.005, 0.05, 0.5, 4.8], "900 K": [0.0036, 0.036, 0.36, 3.5]}}, "fermi_level_below_the_valence_band_top_eV": {"300 K": [-0.19, -0.13, -0.07, -0.01], "600 K": [-0.43, -0.32, -0.2, -0.07], "900 K": [-0.69, -0.51, -0.34, -0.15]}, "conductivity_mass_in_electron_masses": {"300 K": [5.7, 5.7, 5.7, 6.0], "600 K": [7.6, 7.6, 7.6, 7.8], "900 K": [9.4, 9.4, 9.4, 9.6]}, "seebeck_mass_in_electron_masses": {"300 K": [12, 12, 12, 12], "600 K": [10, 10, 10, 10], "900 K": [9.0, 9.0, 9.0, 8.9]}, "highest_power_factor_over_relaxation_time_1e10_W_per_m_K2_s": {"300 K": 24, "600 K": 31, "900 K": 31}, "doping_at_that_power_factor_per_cm3": {"300 K": 1e+21, "600 K": 1e+21, "900 K": 1e+21}, "seebeck_coefficient_at_that_power_factor_microvolt_per_K": {"300 K": 225, "600 K": 292, "900 K": 325}, "gap_of_these_bands_eV": 5.71}, "structure": {"cell": {"a": 4.841, "c": 5.098}, "sites": [["Ca", "1a", 0, 0, 0], ["As", "2d", "1/3", "2/3", 0.5], ["O", "6k", 0.3769, 0, 0.2981]], "relaxed_in": "r²SCAN", "starting_structure": "a calculated one from the Materials Project"}, "ground_state": {"method": "r²SCAN", "program": "dft", "energy_above_hull_meV_per_atom": 0, "magnetic_order": "none"}, "notes_on_the_results": {"notes": ["The holes are so heavy that they may hop rather than move in bands, which the calculation assumes.", "The bands are r²SCAN's, corrected by a fit to HSE06's own levels at 46 k-points. Near the edges the fit misses a point that is left out of it by about 8 meV, on average.", "The bands have a gap of 5.71 eV, against a gap of 4.49 eV in r²SCAN with spin–orbit coupling.", "Within 0.3 eV of their top, the valence bands have maxima at a point near k = (0.18, 0.18, 0.03) (one valley), at a point near k = (0.26, −0.13, 0.35) (6 valleys, 0.06 eV lower), at a point near k = (0.45, 0.1, 0.13) (6 valleys, 0.13 eV lower), at A (one valley, 0.16 eV lower) and further off at other points. Here k is in the reciprocal axes of the conventional cell. Valleys with a barrier of under 15 meV between them count as one.", "The highest power factor is sought among the dopings of 10¹⁷ to 10²¹ per cm³ that give the coefficient the carriers' own sign, and leave the Fermi level within 0.5 eV of the gap. At 300, 600 and 900 K it is still rising at one of those limits."], "on_the_method": {"known_error": "In our only tests with gaps over 1 eV in r²SCAN, on three oxides and TiCoSb, whose gaps reach 2.2 eV, it fell short of all 14 measured coefficients, typically by a third."}}, "run_times": {"this_property": ["r²SCAN+SOC single point with band energies, 2 runs (9 atoms, 5×5×5 k-mesh): 8 s (bands at 57 k-points) and 10 s (bands at 65 k-points) on 16 vCPUs (AMD EPYC).", "r²SCAN+SOC single point with band energies, 4 runs (9 atoms, 5×5×5 k-mesh): from 10 s (bands at 3 k-points) to 14 s (bands at 13 k-points) on 4 vCPUs (AMD EPYC), summing to 48 s.", "Gaussian-process model of a hybrid's correction to the bands, 3 runs: 1 to 2 s each on 4 vCPUs (Intel Xeon), summing to 4 s.", "HSE06+SOC single point with band energies, 2 runs (9 atoms, 4×4×4 k-mesh, light settings): 55 s (bands at 18 k-points) and 60 s (bands at 15 k-points) on 16 vCPUs (AMD EPYC).", "BoltzTraP2, band interpolation and Boltzmann transport (9 atoms, 9 bands, 101 irreducible k-points): 11 s on 4 vCPUs (Intel Xeon).", "BoltzTraP2, band interpolation and search for valleys (9 atoms, 9 bands, 101 irreducible k-points): 3 s on 4 vCPUs (Intel Xeon).", "Together these used 40 vCPU-minutes."]}}